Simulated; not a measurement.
{"formula": "CsRbAuCl", "space_group": "R3m", "property": "Bader charges", "method": {"name": "r²SCAN+rVV10, with Bader's analysis of the density", "program": "our DFT code", "known_error": "In our tests on over 100 crystals, our DFT code's and VASP's mean charges of an element differed by 0.01 e in the median, and by about 0.3 e at most, in perchlorates, where our DFT code's match a calculation with all the electrons."}, "notes": ["A Bader charge is not an oxidation state: in a salt it's usually smaller, and in an alloy it also counts how the atoms share the space.", "Our own script averages the atoms' charges, and gives any maximum of the density on a bond between two like atoms of a non-metal or metalloid to those atoms.", "The values leave out spin–orbit coupling.", "The remaining notes are on the crystal's structure and ground state.", "In our tests on compounds of Rh, Ir, Pd, Pt or Au with oxygen or a halogen, the gap in r²SCAN+rVV10 was typically 30 to 50% narrower than HSE06's, which may itself be too wide."], "values": {"mean_charges_e": {"Cs": 0.81, "Rb": 0.82, "Au": -0.78, "Cl": -0.85}, "mean_basin_volumes_Å3": {"Cs": 39.4, "Rb": 29.3, "Au": 50.6, "Cl": 40.0}}, "structure": {"cell": {"a": 4.799, "c": 24.282}, "sites": [["Cs", "3a", 0, 0, 0], ["Rb", "3a", 0, 0, 0.4914], ["Au", "3a", 0, 0, 0.2424], ["Cl", "3a", 0, 0, 0.7514]], "relaxed_in": "r²SCAN+rVV10", "starting_structure": "a calculated one from the Alexandria database"}, "ground_state": {"method": "r²SCAN+rVV10", "program": "our DFT code", "energy_above_hull_meV_per_atom": 73, "magnetic_order": "none"}, "run_times": {"this_property": ["Our DFT code, r²SCAN+rVV10 single point with Bader charges (4 atoms, 256 k-points): 21 s on 4 vCPUs (Intel Xeon)."]}}